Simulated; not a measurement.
{"formula": "Ag2SnSe2S", "space_group": "Cmc2_1", "property": "point defect", "of": {"defect": "S on Se's site"}, "method": {"name": "r²SCAN+rVV10 supercell at one k-point, searched from several starting structures in PBEsol, corrected for its size, and set against HSE06's band edges", "program": "VASP 6.6.1, with our DFT code for the band edges and the permittivity, and pydefect 0.10.1 for the correction", "known_error": "This sort of defect wasn't checked systematically, but donors' levels deeper than 0.1 eV were 0.4 eV from measured ones on average, and anion vacancies' 0.6 eV; formation energies were 0.5 eV off for Schottky and Frenkel pairs, nearly all in halides, and a like calculation of neutral oxygen vacancies was 0.8 eV off."}, "notes": ["An electron that might trap itself beside it wasn't sought. Only the nearest neighbours are listed, so longer bonds may be left out.", "The remaining notes are on the crystal's structure and ground state.", "r²SCAN+rVV10 puts Cu's and Ag's filled d levels too high, so such a compound's gap is typically 0.6 to 1.1 eV too narrow, and can close."], "caution": "Some of these results are doubtful; see the notes after them.", "values": {"host_band_gap_eV": 0.81, "stable_charges": [0], "transition_levels": [], "formation_energy_with_fermi_level_at_valence_band_top_eV": {"0": 0.07, "-1": 1.54, "-2": null}, "formation_energy_with_fermi_level_in_mid_gap_eV": 0.07, "growth_for_these_energies": {"favours_the_defect": "most", "chemical_potentials_from_elements_at_0_K_eV": {"S": -0.31, "Se": -0.19}, "in_equilibrium_with": ["the phases into which the crystal would decompose, in its place", "solid SnS₂ from the Materials Project", "solid SnSe₂ from the Materials Project"]}}, "structure": {"cell": {"a": 12.493, "b": 7.324, "c": 6.826}, "sites": [["Ag", "8b", 0.1465, 0.1598, 0], ["Sn", "4a", 0, 0.3315, 0.4779], ["Se", "8b", 0.1699, 0.178, 0.3801], ["S", "4a", 0, 0.3517, 0.8466]], "relaxed_in": "r²SCAN+rVV10", "starting_structure": "a calculated one from the Alexandria database"}, "ground_state": {"method": "r²SCAN+rVV10", "program": "our DFT code", "energy_above_hull_meV_per_atom": 39, "magnetic_order": "none"}, "notes_on_the_results": {"notes": ["Charges from +2 to −2 were calculated, in a supercell of 48 atoms whose images lie 10.0 Å apart. There, at one mean-value k-point, away from Γ, VASP relaxed 17 defect structures with PBEsol, and then, with r²SCAN+rVV10, the best at each charge that the defect held. A relaxation stops, often at its first step in the second functional, once it is predicted to gain under 4 meV more in the first or 8 meV in the second, and that gain is counted. One that runs out of steps may have up to 50 meV left. The size correction (after Kumagai and Oba) uses a static permittivity of 10.4 to 13.2 by axis, from our DFT code's perturbation theory with r²SCAN. That functional gives this crystal a direct gap of only 0.35 eV, so the permittivity is a rough one, from a coarse k-mesh that avoids the points of high symmetry.", "Aligned by the mean electrostatic potential, HSE06's valence-band top lies 0.38 eV below r²SCAN+rVV10's, and its conduction-band bottom 0.22 eV above r²SCAN+rVV10's, whose gap is 0.21 eV with the supercell's settings. These values leave out spin–orbit coupling, which hardly changes the ground state's gap. Unless it is said below, a deep level stays put while those edges move, so its depth changes by that edge's shift.", "The defect is neutral at every Fermi level, with no level in the gap.", "At a charge of 0, it has 1 Sn at 2.38 Å and 3 Ag at 2.50 to 2.60 Å, where Se had 1 Sn at 2.49 Å and 3 Ag at 2.61 to 2.71 Å.", "These energies put the crystal 39 meV per atom above its competing phases of other formulas, so it is taken as level with them, which narrows the chemical potentials' range or fixes them.", "At a charge of −2 at least one starting structure didn't settle, or rearranged the whole cell, and is left out.", "Where this defect's charge is −1 or −2, an atom has left its site, or a carrier lies some way off, so the defect has no clear centre. The size correction's point charge is then put at whichever of several places, among the defect's parts, makes the correction largest. One point charge describes so extended a defect only roughly, so those energies and their levels are less sure.", "At one or more charges, the potentials at the distant atoms, on which the correction for the supercell's size is aligned, disagree among themselves. So that correction is unusually uncertain there, and the values that it's likeliest to spoil aren't given."]}, "run_times": {"this_property": ["Our DFT code, r²SCAN single point, 2 runs (12 atoms): 26 s (36 k-points) and 39 s (120 k-points) on 4 vCPUs (Intel Xeon).", "Our DFT code, r²SCAN single point with band energies (12 atoms, 72 k-points, bands at 84 k-points): 13 s on 16 vCPUs (AMD EPYC).", "Our DFT code, r²SCAN single point with band energies, 2 runs (12 atoms): 22 s (64 k-points, bands at 4 k-points) and 36 s (72 k-points, bands at 8 k-points) on 4 vCPUs.", "Our DFT code, HSE06 single point with band energies, 2 runs (12 atoms, 60 k-points): 3.0 min (bands at 1 k-point) and 5.2 min (bands at 5 k-points) on 16 vCPUs (AMD EPYC).", "Our DFT code, HSE06 single point (12 atoms, 60 k-points): 1.9 min on 16 vCPUs (AMD EPYC).", "Our DFT code, r²SCAN DFPT permittivity and Born charges with their ground state (12 atoms, 36 k-points): 4.1 min on 16 vCPUs (AMD EPYC).", "Our DFT code, r²SCAN DFPT Γ-point phonons with their ground state (12 atoms, 36 k-points): 16 min on 16 vCPUs (AMD EPYC).", "pydefect, finite-size charge corrections, 15 runs: 2 to 4 s each on 4 vCPUs (Intel Xeon), summing to 37 s.", "Its runs, timed or not, include those on the perfect crystal, and any on an element, but not those behind its hull of competing phases."]}}